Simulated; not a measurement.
{"formula": "Nb4SiTe4", "space_group": "Pbam", "property": "phonon spectrum", "method": {"name": "harmonic phonons by finite displacements in r²SCAN+rVV10", "program": "The DFT code for the forces and phonopy 4.13 for the interpolation, with our own scripts for the force constants and sums", "known_error": "In our tests on crystals that r²SCAN makes metals without moments, the entropy at 298 K was typically 2% from the measured one and at worst 13% too low (13 crystals), the highest optical frequency at Γ, without any longitudinal shift, typically 4% and at worst 14% (14), and the zone's boundary wasn't tested."}, "notes": ["The force constants are from frozen waves at 8 distinct wavevectors, on a superlattice that is at least 9 Å across. The softest waves were calculated again with more k-points.", "The electrons are smeared by 0.15 eV, which weakens any anomaly that comes from the Fermi surface.", "The sums over the modes are given whether or not the crystal survives to each temperature, and leave out anharmonicity, thermal expansion and the electrons' part.", "The k-points can move a metal's low modes far: in our tests a denser mesh raised one by half in one metal, and made a large imaginary one real in another.", "An instability that the Fermi surface causes between the calculated wavevectors could be missed, as could a weak one to a uniform strain.", "The Debye temperature is that of a Debye spectrum with the same mean frequency, and can lie far from the usual one, which rests on the sound waves.", "The dispersion's lines are in the reciprocal axes of the conventional cell, and run from Γ up to the wave that doubles the primitive cell. A point with * is interpolated, which is least sure for the lowest branches, and can make a real mode imaginary. On a superlattice under 10 Å across, a low mode with * can be off by half or more, as one was in our test of HfVGe. Only the lowest and the highest modes are listed, and … stands for the rest.", "Wavevectors q are in the reciprocal axes of the conventional cell.", "The values leave out spin–orbit coupling."], "caution": "Some of these results are doubtful; see the notes after them.", "structure": {"cell": {"a": 10.635, "b": 18.392, "c": 4.834}, "sites": [["Nb", "4g", 0.0623, 0.1202, 0], ["Nb", "4g", 0.2091, 0.965, 0], ["Nb", "4h", 0.1038, 0.89, 0.5], ["Nb", "4h", 0.1913, 0.0605, 0.5], ["Si", "4e", 0, 0, 0.25], ["Te", "4g", 0.1764, 0.8124, 0], ["Te", "4g", 0.1711, 0.6033, 0], ["Te", "4h", 0.1034, 0.2065, 0.5], ["Te", "4h", 0.1432, 0.4385, 0.5]], "relaxed_in": "r²SCAN+rVV10", "starting_structure": "a calculated one from the Materials Project"}, "values": {"has_imaginary_modes": false, "highest_frequency_cm-1": 530, "optical_frequencies_at_gamma_cm-1": [14, 18, 20, 26, 27, 70, 71, 72, 74, 87, 87, 90, 90, 93, 95, 95, 96, 96, 96, 96, 96, 96, 97, 97, 98, 99, 100, 102, 102, 102, 102, 103, 104, 104, 104, 104, 106, 131, 132, 132, 133, 133, 137, 141, 145, 147, 149, 153, 155, 157, 158, 165, 165, 167, 168, 179, 180, 180, 181, 183, 183, 191, 191, 195, 195, 201, 202, 203, 204, 212, 212, 213, 214, 219, 219, 221, 221, 224, 224, 231, 232, 245, 246, 246, 246, 249, 250, 252, 253, 255, 256, 256, 257, 294, 294, 391, 391, 397, 397, 452, 452, 458, 458, 530, 530], "frequencies_at_zone_boundary_cm-1": {"q = (0, 1/2, 0)": [11, 11, 12, 12, 18, 18, 23, 23, 71, 71, 73, 73, 88, 88, 89, 89, 95, 95, 95, 95, 96, 96, 97, 97, 97, 97, 98, 98, 99, 99, 100, 100, 102, 102, 104, 104, 104, 104, 105, 105, 132, 132, 133, 133, 135, 135, 143, 143, 148, 148, 155, 155, 158, 158, 165, 165, 168, 168, 180, 180, 181, 181, 183, 183, 191, 191, 195, 195, 201, 201, 203, 203, 213, 213, 213, 213, 219, 219, 221, 221, 228, 228, 232, 232, 246, 246, 246, 246, 250, 250, 253, 253, 256, 256, 257, 257, 294, 294, 391, 391, 397, 397, 452, 452, 459, 459, 530, 530], "q = (1/2, 0, 0)": [16, 16, 16, 16, 20, 20, 26, 26, 70, 70, 72, 72, 88, 88, 89, 89, 95, 95, 95, 95, 96, 96, 97, 97, 98, 98, 98, 98, 100, 100, 100, 100, 102, 102, 103, 103, 104, 104, 104, 104, 131, 131, 133, 133, 135, 135, 142, 142, 149, 149, 155, 155, 159, 159, 166, 166, 168, 168, 180, 180, 181, 181, 183, 183, 191, 191, 195, 195, 201, 201, 204, 204, 213, 213, 213, 213, 219, 219, 221, 221, 229, 229, 232, 232, 246, 246, 246, 246, 250, 250, 252, 252, 257, 257, 257, 257, 294, 294, 391, 391, 397, 397, 453, 453, 458, 458, 530, 530], "q = (1/2, 1/2, 0)": [16, 16, 17, 17, 18, 18, 27, 27, 70, 70, 73, 73, 87, 87, 90, 90, 94, 94, 96, 96, 96, 96, 97, 97, 97, 97, 99, 99, 100, 100, 100, 100, 101, 101, 103, 103, 104, 104, 104, 104, 131, 131, 133, 133, 136, 136, 141, 141, 149, 149, 155, 155, 159, 159, 166, 166, 168, 168, 180, 180, 181, 181, 183, 183, 191, 191, 195, 195, 201, 201, 204, 204, 213, 213, 213, 213, 219, 219, 221, 221, 229, 229, 232, 232, 246, 246, 247, 247, 250, 250, 252, 252, 256, 256, 257, 257, 294, 294, 391, 391, 397, 397, 453, 453, 458, 458, 530, 530], "q = (0, 0, 1/2)": [72, 72, 74, 75, 76, 76, 76, 77, 77, 78, 78, 81, 86, 87, 87, 88, 102, 102, 102, 102, 102, 102, 102, 103, 104, 105, 105, 106, 109, 110, 112, 112, 116, 116, 116, 116, 123, 123, 124, 124, 126, 126, 127, 128, 140, 140, 140, 141, 161, 162, 162, 163, 163, 164, 164, 164, 175, 175, 176, 176, 188, 189, 189, 189, 190, 191, 191, 191, 193, 193, 193, 194, 209, 209, 209, 210, 211, 212, 212, 212, 221, 221, 222, 222, 242, 242, 244, 244, 245, 245, 246, 246, 269, 269, 269, 270, 419, 419, 419, 419, 424, 424, 424, 424, 438, 438, 438, 438], "q = (1/2, 0, 1/2)": [73, 73, 73, 73, 74, 74, 75, 75, 80, 80, 80, 80, 87, 87, 88, 88, 102, 102, 102, 102, 103, 103, 104, 104, 105, 105, 106, 106, 110, 110, 111, 111, 114, 114, 115, 115, 124, 124, 125, 125, 127, 127, 128, 128, 139, 139, 140, 140, 162, 162, 162, 162, 163, 163, 164, 164, 175, 175, 176, 176, 188, 188, 189, 189, 190, 190, 191, 191, 192, 192, 193, 193, 209, 209, 209, 209, 212, 212, 212, 212, 221, 221, 222, 222, 242, 242, 244, 244, 245, 245, 245, 245, 269, 269, 269, 269, 419, 419, 419, 419, 424, 424, 424, 424, 438, 438, 438, 438], "q = (1/2, 1/2, 1/2)": [73, 73, 73, 73, 74, 74, 76, 76, 78, 78, 80, 80, 86, 86, 88, 88, 102, 102, 102, 102, 103, 103, 104, 104, 106, 106, 106, 106, 109, 109, 110, 110, 115, 115, 115, 115, 124, 124, 124, 124, 128, 128, 128, 128, 139, 139, 140, 140, 162, 162, 162, 162, 163, 163, 164, 164, 175, 175, 176, 176, 188, 188, 189, 189, 190, 190, 191, 191, 192, 192, 193, 193, 209, 209, 209, 209, 212, 212, 212, 212, 221, 221, 222, 222, 242, 242, 244, 244, 245, 245, 245, 245, 269, 269, 269, 269, 419, 419, 419, 419, 424, 424, 424, 424, 438, 438, 438, 438], "q = (0, 1/2, 1/2)": [73, 73, 74, 74, 76, 76, 76, 76, 77, 77, 79, 79, 87, 87, 88, 88, 101, 101, 102, 102, 103, 103, 103, 103, 104, 104, 105, 105, 111, 111, 112, 112, 115, 115, 115, 115, 123, 123, 124, 124, 127, 127, 128, 128, 140, 140, 140, 140, 162, 162, 163, 163, 163, 163, 164, 164, 175, 175, 176, 176, 188, 188, 189, 189, 190, 190, 191, 191, 193, 193, 193, 193, 209, 209, 210, 210, 212, 212, 212, 212, 221, 221, 222, 222, 242, 242, 244, 244, 245, 245, 246, 246, 269, 269, 270, 270, 419, 419, 419, 419, 424, 424, 424, 424, 438, 438, 438, 438]}, "dispersion_cm-1": {"(ζ, 0, 0)": {"ζ = 0": [0, 0, 0, 14, 18, 20, 26, 27, 70, 71, 72, 74, 87, 87, 90, 90, 93, "…", 452, 452, 457, 458, 530, 530], "ζ = 1/4*": [10, 11, 13, 17, 18, 22, 25, 25, 70, 70, 72, 74, 87, 88, 89, "…", 452, 452, 458, 458, 530, 530], "ζ = 1/2": [16, 16, 17, 17, 20, 20, 26, 26, 70, 70, 72, 72, 88, 88, 89, 89, 95, 95, 95, 95, 96, 96, 97, 97, 98, 98, 98, 98, 100, 100, 100, 100, "…", 391, 391, 397, 397, 453, 453, 459, 459, 530, 530]}, "(0, ζ, 0)": {"ζ = 0": [0, 0, 0, 14, 18, 20, 26, 27, 70, 71, 72, 74, 87, 87, 90, 90, 93, "…", 452, 452, 457, 458, 530, 530], "ζ = 1/4*": [6, 7, 10, 14, 16, 20, 24, 26, 71, 71, 72, 74, 87, 88, 89, "…", 452, 452, 458, 458, 530, 530], "ζ = 1/2": [11, 11, 12, 12, 18, 18, 23, 23, 71, 71, 73, 73, 88, 88, 89, 89, 95, 95, 95, 95, 96, 96, 97, 97, 97, 97, 98, 98, 99, 99, "…", 391, 391, 397, 397, 452, 452, 459, 459, 530, 530]}, "(0, 0, ζ)": {"ζ = 0": [0, 0, 0, 14, 18, 20, 26, 27, 70, 71, 72, 74, 87, 87, 90, 90, 93, "…", 452, 452, 457, 458, 530, 530], "ζ = 1/4*": [44, 44, 45, 45, 48, 50, 82, 83, 86, 87, 88, 89, 89, 90, 90, "…", 442, 447, 447, 506, 506], "ζ = 1/2": [72, 72, 74, 75, 76, 76, 76, 77, 77, 78, 78, 81, 86, 87, 87, "…", 424, 438, 438, 438, 438]}}, "density_of_states": {"bin_width_cm-1": 40, "percent_of_modes": [3, 5, 29, 11, 16, 16, 9, 1, 1, 2, 4, 3, 1, 1]}, "mean_frequency_cm-1": 182, "mean_frequency_by_element_cm-1": {"Nb": 198, "Si": 400, "Te": 111}, "debye_temperature_of_the_mean_frequency_K": 349, "widest_gap_cm-1": 24, "branch_groups": [{"branches": 96, "range_cm-1": [0, 270], "kinetic_energy_percent": {"Te": 50, "Nb": 49}}, {"branches": 12, "range_cm-1": [294, 530], "kinetic_energy_percent": {"Si": 91}}], "zero_point_energy_meV_per_atom": 33.8, "vibrational_free_energy_meV_per_atom": {"50 K": 33, "100 K": 29, "200 K": 10, "298 K": -19, "600 K": -152, "1000 K": -388}, "vibrational_entropy_J_per_K_mol_atoms": {"50 K": 3.8, "100 K": 11.6, "200 K": 24.4, "298 K": 33.3, "600 K": 50.0, "1000 K": 62.5}, "isochoric_heat_capacity_J_per_K_mol_atoms": {"50 K": 7.3, "100 K": 15.3, "200 K": 21.2, "298 K": 23.0, "600 K": 24.4, "1000 K": 24.8}, "isochoric_specific_heat_at_298_K_J_per_g_K": 0.228, "mean_on_site_force_constant_N_per_m": {"Nb": 235, "Si": 279, "Te": 108}, "rms_displacement_along_one_axis_at_298_K_Å": {"Nb": 0.078, "Si": 0.075, "Te": 0.099}, "rms_displacement_along_one_axis_at_0_K_Å": {"Nb": 0.034, "Si": 0.042, "Te": 0.038}, "rms_displacement_by_axis_at_298_K_Å": {"Nb": {"a": 0.08, "b": 0.082, "c": 0.07}, "Si": {"a": 0.08, "b": 0.08, "c": 0.065}, "Te": {"a": 0.102, "b": 0.102, "c": 0.092}}}, "ground_state": {"method": "r²SCAN+rVV10", "program": "dft", "energy_above_hull_meV_per_atom": 0, "magnetic_order": "none"}, "notes_on_the_results": {"notes": ["The zone's boundary is listed only where a wave doubles the cell. The softest mode there has 61% of its kinetic energy on Te and 37% on Nb, and moves the atoms mostly along a.", "The displacements are rough, since they rest on long waves that slide layers, chains or molecules past one another.", "It's calculated as a metal, without LO–TO splitting, so if the real crystal has a gap, the top of each band of modes may be too low.", "The remaining notes are on the crystal's structure and ground state.", "The ground state's bands, in r²SCAN+rVV10, touch or overlap only slightly, and that functional can close a real gap."]}, "run_times": {"this_property": ["r²SCAN+rVV10 single point, 202 runs: from 54 s (36 atoms, 64 k-points) to 12 min (72 atoms, 64 k-points) on 16 vCPUs, summing to 12 h.", "phonopy, phonon spectrum and thermal properties from given force constants (36 atoms): 3 s on 4 vCPUs (AMD EPYC).", "phonopy, phonon density of states from given force constants (36 atoms): 1 s on 4 vCPUs (Intel Xeon).", "phonopy, phonon dispersion from given force constants (36 atoms): 1 s on 4 vCPUs (Intel Xeon).", "Together these used 197 vCPU-hours."]}}